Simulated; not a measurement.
{"reaction": "SnPhCl3 → SnCl3 + Ph", "what": "Loss of Ph from trichloro(phenyl)tin as a radical, in the gas", "ligands": {"Ph": "phenyl"}, "about": "Each species is calculated as one uncharged molecule in vacuum, in its lowest form found, whatever its form in a real solid, liquid or vapour. Molecules are chosen to fill series, and some have never been made.", "series": ["Loss of Ph from MPhCl3 as a radical, in the gas", "Loss of X from SnCl3X as a radical, in the gas", "Loss of Ph from SnPhZ3 as a radical, in the gas"], "method": {"program": "The DFT code, in Gaussian basis sets, with all electrons and scalar relativity (X2C).", "structures": "Shapes, conformers and spins were searched with the learned potential OrbMol-v2. The lowest few of each spin were then relaxed in PBE0-D3(BJ), which also gave the harmonic vibrations. That used x2c-TZVPPall on C and H, and the energies' basis on other atoms.", "energies": "Single points on those structures, each with a search for lower electronic states, in x2c-TZVPPall (quadruple zeta from K on) with added diffuse functions, and with no counterpoise correction. Open shells are unrestricted, and so is a singlet where that lowers it. Each species has the spin that is lowest in ωB97M-V, which is the main method. ωB97M(2) is a double hybrid.", "CCSD(T)": "On restricted Hartree–Fock orbitals, in x2c-TZVPPall, plus MP2's change on going to x2c-QZVPPall with added diffuse functions. Hf to Hg instead have cc-pwCVTZ-PP and cc-pwCVQZ-PP, with core potentials. The valence is correlated, with any shells just under it, and the rest is frozen. It isn't extrapolated to a complete basis.", "thermal_terms": "An ideal gas at 1 bar, of rigid rotors with PBE0-D3(BJ)'s unscaled harmonic vibrations. The entropy of modes under about 100 cm⁻¹ is damped by Grimme's formula. Only one conformer counts, so entropies and free energies of floppy molecules are rough. All the methods share these terms, and the spin–orbit shift.", "charges_and_bond_orders": "Intrinsic charges and spin populations come from the DFT code's own form of intrinsic atomic orbitals, and bond orders are Wiberg–Mayer indices in similar orbitals.", "spin_orbit_coupling": "Its shift is that of self-consistent two-component PBE0, in a triple-zeta basis with spin–orbit core potentials on heavy atoms. A light degenerate radical has its first-order lowering instead, and a free F, Cl or Br atom has its hydride's shift plus that lowering (an atom's from the DFT code's built-in PBE atom)."}, "check_against_measurements": "This reaction counts as unchecked, as the check had too few cases like it. On 36 measured main-group bond enthalpies (nearly all to H, halogens or alkyls, and none of them to Ga or In), ωB97M-V is off by a mean of 10 kJ/mol (3.1%), and passes the marks that were set beforehand.", "check_of_the_search": "Of 139 random reactions that were searched again, with 2.5 times the effort and other random starts, 0 of 263 species and 2 of 32 saddles came out over 4 kJ/mol lower. The largest fall in a barrier was 41 kJ/mol (13%). The reaction enthalpies moved by a mean of 0.1 kJ/mol (0.04%). That leaves out 1 whose repeat hadn't ended.", "products_less_reactants": {"enthalpy_at_298_K_kJ_per_mol": {"ωB97M-V": 320.2, "PBE0-D3(BJ)": 306.0, "r²SCAN-D4": 285.6, "ωB97M(2)": 330.7, "CCSD(T)": 326.4}, "agreement": "The 5 values agree on its sign. They span 45 kJ/mol, or 14% of ωB97M-V's.", "its_parts_kJ_per_mol": {"ωB97M-V electronic energy": 329.4, "spin–orbit shift": 0.0, "PBE0-D3(BJ) zero-point energy": -8.8, "heating to 298 K": -0.4}, "PBE0-D3(BJ)_entropy_at_298_K_J_per_mol_K": 183, "ωB97M-V_Gibbs_energy_at_1_bar_kJ_per_mol": {"298 K": 266, "500 K": 226, "700 K": 188}, "D3(BJ)_dispersion's_part_of_PBE0's_value_kJ_per_mol": 15.8}, "the_broken_bond_in_PBE0-D3(BJ)": {"ligand": "Ph", "distances_Å": {"Sn–C": 2.105}, "bond_order": 0.83, "relaxed_force_constant_N_per_m": 240, "ligand's_intrinsic_charge_e": -0.18, "ligand's_Bader_charge_e": -0.25, "electronic_energy_to_part_the_unrelaxed_fragments_kJ_per_mol": 322, "their_relaxation_afterwards_kJ_per_mol": {"the rest": -1, "the ligand": -6}}, "ceilings_on_the_rate": {"method": "A rough ceiling, as no path was searched: the equilibrium constant, times the rate at which the two products would rejoin if every collision of hard spheres 5 Å across did so, and at most kT/h. A barrier to rejoining, a change of spin or the need to line up makes the real rate lower, perhaps by powers of ten. It's the forward rate alone, in the high-pressure limit, so a small molecule at a reactor's pressure can be far slower, and a surface far faster. The rates aren't checked against measurements, and an error of 10 kJ/mol changes one 8-fold at 300 °C. The methods share their entropies, whose error can be tenfold too, and isn't in the spread.", "200 °C": {"log10_of_the_rate_per_s": {"ωB97M-V": -15.9, "PBE0-D3(BJ)": -14.3, "r²SCAN-D4": -12.1, "ωB97M(2)": -17.0, "CCSD(T)": -16.6}, "spread_across_methods_in_powers_of_ten": 5.0, "in_ωB97M-V": {"set_by": "the products' parting", "ΔH_kJ_per_mol": 318, "log10_of_the_prefactor_of_exp(−ΔH/RT)_per_s": 19.3}}, "300 °C": {"log10_of_the_rate_per_s": {"ωB97M-V": -9.7, "PBE0-D3(BJ)": -8.4, "r²SCAN-D4": -6.5, "ωB97M(2)": -10.6, "CCSD(T)": -10.3}, "spread_across_methods_in_powers_of_ten": 4.1, "in_ωB97M-V": {"set_by": "the products' parting", "ΔH_kJ_per_mol": 317, "log10_of_the_prefactor_of_exp(−ΔH/RT)_per_s": 19.2}}, "400 °C": {"log10_of_the_rate_per_s": {"ωB97M-V": -5.3, "PBE0-D3(BJ)": -4.2, "r²SCAN-D4": -2.7, "ωB97M(2)": -6.1, "CCSD(T)": -5.8}, "spread_across_methods_in_powers_of_ten": 3.5, "in_ωB97M-V": {"set_by": "the products' parting", "ΔH_kJ_per_mol": 316, "log10_of_the_prefactor_of_exp(−ΔH/RT)_per_s": 19.1}}}, "species": [{"species": "SnPhCl3", "name": "trichloro(phenyl)tin", "formula": "C6H5Cl3Sn", "spin": "singlet", "starts_relaxed": {"by the learned potential": 16, "by DFT, until clearly higher": 2}, "in_PBE0-D3(BJ)": {"bonds_to_the_centre": [{"ligand": "Ph", "count": 1, "distances_Å": {"Sn–C": 2.105}, "bond_order": 0.83, "relaxed_force_constant_N_per_m": 240, "ligand's_intrinsic_charge_e": -0.18}, {"ligand": "Cl", "count": 3, "distances_Å": {"Sn–Cl": 2.311}, "bond_order": 0.83, "relaxed_force_constant_N_per_m": 231, "ligand's_intrinsic_charge_e": -0.36}], "angles_degrees": {"C–Sn–Cl": [111, 114], "Cl–Sn–Cl": [106, 109]}, "centre's_charge_e": {"intrinsic": 1.27, "Bader": 1.94}, "dipole_moment_D": 4.34, "highest_filled_level_eV": -8.09, "orbital_gap_eV": 6.09, "zero_point_energy_kJ_per_mol": 247.6, "entropy_at_298_K_J_per_mol_K": 453, "strongest_harmonic_infrared_bands_[cm⁻¹,km/mol]": [[371, 47], [384, 132], [715, 29], [752, 35], [1476, 20]], "atoms_Å": "Sn 0.000 0.000 0.000; C 2.974 -0.618 0.194; C 4.277 -0.751 -0.261; C 4.578 -0.493 -1.590; C 3.580 -0.104 -2.471; C 2.274 0.032 -2.025; C 1.976 -0.222 -0.690; H 2.742 -0.830 1.232; H 5.056 -1.061 0.424; H 5.597 -0.598 -1.942; H 3.816 0.092 -3.510; H 1.497 0.328 -2.720; Cl -0.523 2.137 0.708; Cl -0.399 -1.380 1.811; Cl -1.521 -0.500 -1.667"}}, {"species": "SnCl3", "name": "tin trichloride", "formula": "Cl3Sn", "spin": "doublet", "⟨S²⟩_in_ωB97M-V": 0.755, "starts_relaxed": {"by the learned potential": 16, "by DFT, until clearly higher": 3}, "in_PBE0-D3(BJ)": {"bonds_to_the_centre": [{"ligand": "Cl", "count": 3, "distances_Å": {"Sn–Cl": 2.331}, "bond_order": 0.89, "relaxed_force_constant_N_per_m": 207, "ligand's_intrinsic_charge_e": -0.33}], "angles_degrees": {"Cl–Sn–Cl": [108]}, "centre's_charge_e": {"intrinsic": 1.0, "Bader": 1.58}, "centre's_intrinsic_spin_population": 0.59, "dipole_moment_D": 1.97, "highest_filled_level_eV": -7.72, "orbital_gap_eV": 2.65, "zero_point_energy_kJ_per_mol": 8.3, "entropy_at_298_K_J_per_mol_K": 348, "strongest_harmonic_infrared_bands_[cm⁻¹,km/mol]": [[118, 6], [345, 10], [366, 146]], "atoms_Å": "Sn 0.000 0.000 0.000; Cl -1.473 1.237 1.317; Cl 0.089 1.012 -2.099; Cl 2.119 0.175 0.958"}}, {"species": "Ph", "name": "phenyl radical", "formula": "C6H5", "smiles": "[c]1ccccc1", "spin": "doublet", "⟨S²⟩_in_ωB97M-V": 0.759}], "run_times": ["search over shapes, conformers and spins, with the learned potential OrbMol-v2, 3 runs (4 to 15 atoms): 17 to 45 s each on 4 vCPUs (AMD EPYC).", "PBE0-D3(BJ) relaxations and vibrations, in the DFT code (15 atoms): 416 s on 8 vCPUs (AMD EPYC).", "single points in four functionals, with PBE0's charges and bond orders, in the DFT code (15 atoms): 190 s on 8 vCPUs (AMD EPYC).", "PBE0-D3(BJ) relaxations and vibrations, in the DFT code, 2 runs (4 to 11 atoms): 28 to 277 s each on 4 vCPUs (AMD EPYC).", "single points in four functionals, with PBE0's charges and bond orders, in the DFT code, 2 runs (4 to 11 atoms): 41 to 46 s each on 4 vCPUs (AMD EPYC).", "PBE0 single points without and with spin–orbit coupling, in the DFT code (15 atoms): 23 s on 8 vCPUs (AMD EPYC).", "CCSD(T) in a triple-zeta basis, and MP2 in a quadruple-zeta one, in the DFT code (15 atoms): 364 s on 32 vCPUs (Intel Xeon).", "PBE0 single points without and with spin–orbit coupling, in the DFT code, 2 runs (4 to 11 atoms): 17 to 43 s each on 4 vCPUs (AMD EPYC).", "CCSD(T) in a triple-zeta basis, and MP2 in a quadruple-zeta one, in the DFT code (4 atoms): 57 s on 8 vCPUs (AMD EPYC).", "CCSD(T) in a triple-zeta basis, and MP2 in a quadruple-zeta one, in the DFT code (11 atoms): 76 s on 16 vCPUs (AMD EPYC).", "PBE0-D3(BJ) single points of the two unrelaxed fragments, in the DFT code (4 atoms): 11 s on 4 vCPUs (AMD EPYC)."]}